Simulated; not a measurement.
{"formula": "Ba3Tb2P4S16", "space_group": "Pbcn", "property": "relaxed structure and ground state", "method": {"name": "vdW-DF2", "program": "VASP 6.6.1", "in_general": "The crystal is relaxed with density functional theory in VASP, a plane-wave PAW code, using vdW-DF2, a nonlocal van der Waals functional, with spin. DFT starts from a learned potential's guess (PET-MAD or PET-OMat) where that lies near the starting structure, and from the starting structure too where the guess goes far. A few collinear magnetic orders are tried wherever a moment survives, and the relaxation keeps the starting symmetry unless such an order lowers it. All this is at 0 K, for perfectly ordered crystals, without zero-point energy, spin–orbit coupling or a Hubbard U. VASP gives the energies, forces and stresses, and our own optimiser moves the atoms and the cell, with the stress corrected for the finite cutoff.", "caveats": ["Holding 4f in the core can leave false steps in formation energy against La and Lu, which keep it in the valence. We haven't measured them in vdW-DF2. A frozen 4f shell overstates the lanthanides' contraction. In our r²SCAN tests against measured cells, insulators' volumes were typically 2% too large with Pr or Nd and 1 to 2% too small with Dy to Tm, against 0.5% too large with Y, La or Lu.", "Our PAW files hold the 4f electrons of Tb in the core, as those of a trivalent ion, so its 4f moments and levels are left out unless a method treats that shell by name."]}, "notes": ["Tb is calculated as trivalent, with its 4f electrons held in the core, so their moment and levels are left out.", "Holding 4f in the core can leave false steps in formation energy against La and Lu, which keep it in the valence. We haven't measured them in vdW-DF2. A frozen 4f shell overstates the lanthanides' contraction. In our r²SCAN tests against measured cells, insulators' volumes were typically 2% too large with Pr or Nd and 1 to 2% too small with Dy to Tm, against 0.5% too large with Y, La or Lu."], "structure": {"cell": {"a": 19.736, "b": 10.563, "c": 13.012}, "sites": [["Ba", "4c", 0, 0.1181, 0.25], ["Ba", "8d", 0.2268, 0.2122, 0.6096], ["Tb", "8d", 0.0739, 0.3705, 0.888], ["P", "8d", 0.1032, 0.4937, 0.1411], ["P", "8d", 0.131, 0.0599, 0.9518], ["S", "8d", 0.0172, 0.3867, 0.0998], ["S", "8d", 0.0325, 0.1178, 0.9142], ["S", "8d", 0.0693, 0.3217, 0.6699], ["S", "8d", 0.1466, 0.0677, 0.1127], ["S", "8d", 0.1493, 0.1182, 0.3947], ["S", "8d", 0.1521, 0.4328, 0.2701], ["S", "8d", 0.168, 0.4967, 0.5163], ["S", "8d", 0.1919, 0.2058, 0.8868]], "relaxed_in": "vdW-DF2", "starting_structure": "a measured one from the Crystallography Open Database", "before_relaxation": {"space_group": "Pbcn", "cell": {"a": 19.113, "b": 10.261, "c": 12.616}, "sites": [["Ba", "4c", 0, 0.1196, 0.25], ["Ba", "8d", 0.2278, 0.2111, 0.6112], ["Tb", "8d", 0.0736, 0.3715, 0.887], ["P", "8d", 0.1027, 0.4954, 0.1397], ["P", "8d", 0.1312, 0.0609, 0.9514], ["S", "8d", 0.0163, 0.3868, 0.1001], ["S", "8d", 0.0316, 0.1175, 0.9142], ["S", "8d", 0.0695, 0.3189, 0.6675], ["S", "8d", 0.1469, 0.0689, 0.1127], ["S", "8d", 0.1503, 0.1181, 0.3945], ["S", "8d", 0.1528, 0.4327, 0.2698], ["S", "8d", 0.1684, 0.4938, 0.5139], ["S", "8d", 0.1929, 0.2058, 0.8854]]}}, "values": {"volume_Å3_per_atom": 27.13, "density_g_per_cm3": 3.35, "formation_energy_eV_per_atom": -1.273, "band_gap_eV": 2.19, "least_direct_gap_eV": 2.19, "magnetic_order_without_4f_moments": "none"}, "measured": ["The calculation began from the structure of COD 4000674 (Klawitter et al., Chemistry of Materials, 2005, doi:10.1021/cm051860n)."], "notes_on_the_results": {"notes": ["Relaxed Ba₃Tb₂P₄S₁₆: space group Pbcn, 100 atoms in the primitive cell, 27.13 Å³ per atom, 3.35 g/cm³", "Neighbours: Ba1 has 8 S at 3.34 to 3.50 Å. Ba2 has 9 S at 3.31 to 3.67 Å. Tb has 8 S at 2.81 to 3.14 Å. P1 and P2 have 4 S at 2.04 to 2.13 Å. S1 and S3 have 1 P at 2.10 to 2.11 Å, 2 Tb at 2.89 to 3.14 Å and 1 Ba at 3.41 to 3.46 Å. S2 and S6 have 1 P at 2.04 to 2.09 Å, 1 Tb at 2.81 to 3.01 Å and 1 Ba at 3.34 to 3.52 Å. S4 has 1 P at 2.12 Å and 3 Ba (1 at 3.35, 1 at 3.41 and 1 at 3.44 Å). S5 has 1 P at 2.05 Å and 2 Ba at 3.34 and 3.50 Å. S7 and S8 have 1 P at 2.07 to 2.13 Å, 1 Tb at 2.86 to 2.91 Å and 2 Ba at 3.31 to 3.67 Å. The shortest Ba–P distance is 3.97 Å.", "Formation energy: −1.273 eV per atom, from bcc Ba (space group Im-3m), hcp Tb (space group P6_3/mmc), black P (space group Cmce; measured enthalpies usually start from red P or else from white P, which lies higher) and orthorhombic S₈ (space group Fddd).", "Magnetism: no moments survive from a start with parallel spins. Tb's 4f moment is left out, since its 4f electrons are held in the core.", "Band gap (vdW-DF2): 2.19 eV, direct, at a point near k = (0, 0, 0.17). The conduction bands are as low at a point near k = (0.04, 0.3, 0.22), to within 0.01 eV. Here k is in the reciprocal axes of the conventional cell."]}, "run_times": {"this_calculation": ["The learned potential PET-OMat, first guess at the structure, which DFT may not use (100 atoms): 12 s on 4 vCPUs (Intel Xeon).", "VASP, vdW-DF2 single point, 2 runs (100 atoms): 25 min (8 k-points) and 28 min (4 k-points, spin-polarised, light settings) on 32 vCPUs (AMD EPYC).", "The learned potential PET-OMat, finite-difference Hessian to precondition DFT's relaxation (100 atoms): 29 s on 4 vCPUs (AMD EPYC).", "VASP, vdW-DF2 relaxation (100 atoms, 4 k-points, 5 steps): 1.7 h on 32 vCPUs (AMD EPYC).", "VASP, vdW-DF2 single point with band energies (100 atoms, 4 k-points, bands at 65 k-points): 2.7 h on 32 vCPUs (AMD EPYC).", "Together these used 169 vCPU-hours."]}}